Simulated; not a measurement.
{"formula": "MgSiP2", "space_group": "Pna2_1", "property": "point defect", "of": {"defect": "Mn on Mg's site"}, "method": {"name": "r²SCAN supercell at one k-point, searched from several starting structures in PBEsol, corrected for its size, and set against HSE06's band edges", "program": "VASP 6.6.1, with our DFT code for the band edges and the permittivity, and pydefect 0.10.1 for the correction", "known_error": "Twenty-nine levels of Ti to Cu, nearly all in tetrahedral semiconductors, were 0.2 eV from measured ones on average, but both in gaps of over 3.5 eV were 0.8 too high; formation energies were 0.5 eV off for Schottky and Frenkel pairs, nearly all in halides, and a like calculation of neutral oxygen vacancies was 0.8 eV off."}, "notes": ["Charges from +3 to −3 were calculated, in a supercell of 64 atoms whose images lie 12.2 Å apart. There, at one mean-value k-point, away from Γ, VASP relaxed 38 defect structures with PBEsol, and then, with r²SCAN, the best at each charge that the defect held. A relaxation stops, often at its first step in the second functional, once it is predicted to gain under 4 meV more in the first or 8 meV in the second, and that gain is counted. One that runs out of steps may have up to 50 meV left. The size correction (after Kumagai and Oba) uses a static permittivity of 9.7 to 10.4 by axis.", "The remaining notes are on the crystal's structure and ground state.", "The gap in r²SCAN is typically 20 to 30% too narrow, by our tests."], "caution": "Some of these results are doubtful; see the notes after them.", "structure": {"cell": {"a": 6.574, "b": 8.04, "c": 6.349}, "sites": [["Mg", "4a", 0.0881, 0.1205, 0], ["Si", "4a", 0.0694, 0.626, 0.0038], ["P", "4a", 0.0524, 0.6072, 0.3593], ["P", "4a", 0.1029, 0.1458, 0.3997]], "relaxed_in": "r²SCAN", "starting_structure": "a calculated one from the Alexandria database"}, "values": {"host_band_gap_eV": 2.54, "stable_charges": [0, -1], "further_charges_may_be_stable": true, "transition_levels": [{"charges": "0/-1", "above_valence_band_eV": 2.44, "below_conduction_band_eV": 0.1}], "formation_energy_with_fermi_level_at_valence_band_top_eV": {"+2": 0.75, "0": 0.19, "-1": 2.63, "-2": 5.64}, "formation_energy_with_fermi_level_in_mid_gap_eV": 0.19, "growth_for_these_energies": {"favours_the_defect": "most", "chemical_potentials_from_elements_at_0_K_eV": {"Mn": -0.69, "Mg": -1.22}, "in_equilibrium_with": ["solid MnSiP₂ from the Materials Project"]}, "unpaired_electrons": {"0": 5, "-1": 4}}, "ground_state": {"method": "r²SCAN", "program": "our DFT code", "energy_above_hull_meV_per_atom": 0, "magnetic_order": "none"}, "notes_on_the_results": {"notes": ["Aligned by the mean electrostatic potential, HSE06's valence-band top lies 0.31 eV below r²SCAN's, and its conduction-band bottom 0.10 eV above r²SCAN's, whose gap is 2.13 eV with the supercell's settings. Unless it is said below, a deep level stays put while those edges move, so its depth changes by that edge's shift.", "No positive state was found to be stable in the gap (though the crossing (+1/0) lies only 0.05 eV inside the valence band).", "At a charge of 0, with five unpaired electrons and 97% of the atoms' spin on one Mn, it has 4 P at 2.46 to 2.51 Å, where Mg had 4 P at 2.53 to 2.56 Å. At a charge of −1, with four unpaired electrons and 96% of the atoms' spin on one Mn, it has 4 P at 2.42 to 2.46 Å, where Mg had 4 P at 2.53 to 2.56 Å.", "Where Mn has a partly filled d or f shell, its levels are less sure, since r²SCAN misplaces such a shell. At a charge of +1 the defect misses being stable only because an empty level with a wide orbital is taken to move with the valence-band top. If that level is really the defect's own, the defect may turn positive in the gap after all.", "These numbers aren't settled, and are only for information. With the Fermi level at the valence-band top, the formation energy came out at 0.24 eV at a charge of +1.", "With the Fermi level at the valence-band top, the formation energy is 1.60 eV at a charge of +3 and 8.86 eV at −3. By these runs those charges are never stable, and in a larger cell the defect may not keep them.", "Elemental Mn is taken as antiferromagnetic, body-centred cubic δ-Mn. That came out below α-Mn, the real form at room temperature, in the collinear magnetic orders that we calculated.", "At a charge of +2 and −2, where it isn't stable, the last carriers may be the band's own, which only so small a cell holds near the defect. The level (0/−1) lies so near the conduction-band bottom that the charge −1 may not be stable. Only the nearest neighbours are listed, so longer bonds may be left out. HSE06 often makes so wide a gap too narrow, by a few tenths of an eV or, in the widest, by over 2 eV, so levels may lie further from one edge or both than is given, and one just inside the true gap may be missed. The edges' error also passes into the formation energies of charged states, and of those with a shallow or localised carrier.", "Another form of this crystal is 2 meV per atom lower, so this one may be unstable to a distortion that this supercell can't hold."]}, "run_times": {"this_property": ["Our DFT code, r²SCAN single point (16 atoms, 36 k-points): 12 s on 4 vCPUs (AMD EPYC).", "Our DFT code, HSE06 single point with band energies (16 atoms, 36 k-points, bands at 6 k-points): 2.0 min on 16 vCPUs (AMD EPYC).", "Our DFT code, r²SCAN single point with band energies (16 atoms, 64 k-points, bands at 4 k-points): 15 s on 4 vCPUs (AMD EPYC).", "Our DFT code, r²SCAN DFPT Γ-point phonons, permittivity and Born charges with their ground state (16 atoms, 48 k-points, 180-point k-mesh for the density and further k-points of its own for the field's response): 90 s on 16 vCPUs (AMD EPYC).", "pydefect, finite-size charge corrections, 40 runs: 2 to 3 s each on 4 vCPUs, summing to 83 s.", "Its runs, timed or not, include those on the perfect crystal, and any on an element, but not those behind its hull of competing phases."]}}